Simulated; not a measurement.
{"formula": "Mg2Cu", "space_group": "I4/mcm", "property": "optical response and colour of a metal", "method": {"name": "r²SCAN", "program": "dft", "known_error": "In our tests on 21 metals, its reflectance near 633 nm missed the measured one by 4 percentage points in the median, but by 19 to 28 in copper, TiN and AuAl₂, and in an earlier test by 38 in VN."}, "notes": ["The spectrum is that of independent particles, without local fields or spin–orbit coupling. The free electrons' damping isn't calculated, but taken as 0.1 eV. The transitions between bands are smeared by 0.1 eV, and their lifetimes, which would smooth peaks and dips, are left out.", "A reflectance is a flat surface's at normal incidence, and the colour is that of its mirror reflection in daylight. They and ε are means over polarisations. The film is free-standing and has that mean ε, and the sunlight is AM1.5G. The sphere is far smaller than the wavelength, and a value for a range is a mean over photon energy.", "r²SCAN puts the filled d bands of Cu too high, so any transitions from them begin too low, in a true metal by some tenths of an eV.", "The lowest plasmon is taken as the first energy at which ε₁ rises through zero with an ε₂ under 2, or under 5 if that zero is sharp. The strongest peak of energy loss can lie far higher. Over 8 eV ε₁ often grazes zero, so the plasmon can be many eV wide, and another zero could have counted. Its energy hasn't been tested against measurement."], "structure": {"cell": {"a": 6.409, "c": 5.195}, "sites": [["Mg", "8h", 0.1685, 0.6685, 0], ["Cu", "4a", 0, 0, 0.25]], "relaxed_in": "r²SCAN", "starting_structure": "a calculated one from the Materials Project"}, "values": {"unscreened_plasma_energy_of_free_electrons_eV": 7.14, "least_unscreened_plasma_energy_over_polarisations_eV": 6.81, "polarisation_of_plasmon_and_onset": "none, as they are those of the mean ε", "lowest_plasmon_eV": 10.9, "interband_onset_eV": null, "reflectance_percent": {"450 nm": 80, "550 nm": 86, "633 nm": 87, "650 nm": 88}, "permittivity_at_633_nm": {"ε1": -25, "ε2": 9.8}, "interband_ε2": {"0.5 eV": 88, "0.75 eV": 60, "1 eV": 61, "1.25 eV": 46, "1.5 eV": 23, "2 eV": 8.7, "3 eV": 4.8, "5 eV": 2.1}, "plasmonic_quality_−ε1/ε2_at_633_nm": 2.6, "colour_CIELAB": {"L*": 94, "a*": -1, "b*": 4, "C*": 4}, "sunlight_absorbed_by_an_opaque_piece_percent": 15, "daylight_through_a_10_nm_film_percent": 29, "width_of_hyperbolic_range_eV": 0.0, "absorption_of_a_small_sphere_in_water_um2_per_um3": {"400 to 700 nm": 12, "700 to 1350 nm": 1.5}, "mean_interband_ε2_from_800_to_2500_nm": 53}, "ground_state": {"method": "r²SCAN", "program": "dft", "energy_above_hull_meV_per_atom": 8, "magnetic_order": "none"}, "notes_on_the_results": {"notes": ["The free electrons' plasma energy is 7.14 eV (7.3 across c and 6.8 along c). With the transitions between bands, the lowest plasmon lies at 10.90 eV, where the mean ε₁ rises through zero and ε₂, with the free electrons' part, is 0.54.", "The mean ε₂ of the transitions between bands is already over 1 at 0.3 eV, the lowest energy that is looked at, so no onset is given. A clear window, in which it stays under 1 just above the plasmon, is looked for only where the plasmon lies under 5 eV.", "At 633 nm, depending on the polarisation, it reflects 90% across c and 82% along c, a contrast of 8 points.", "The absorption of a small sphere of it in water has no strong, clear peak between 0.5 and 5 eV, but rises to 230 μm² per μm³ by 5 eV. The sphere's plasmon needs ε₁ near −3.5 and a small ε₂.", "The remaining notes are on the crystal's structure and ground state.", "The crystal lies 8 meV per atom above another structure of this formula, a measured one (COD 1525235) in space group Fddd."]}, "run_times": {"this_property": ["r²SCAN single point with independent-particle optics (6 atoms, 9×9×9 k-mesh, 72 bands, k·p interpolation between the k-points): 52 s on 4 vCPUs (AMD EPYC)."]}}